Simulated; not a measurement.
{"formula": "WMoO6", "space_group": "Amm2", "property": "point defect", "of": {"defect": "Ni on W's site"}, "method": {"name": "HSE06 supercell at one k-point, with the atoms held where r²SCAN left them after a search in PBEsol, and corrected for its size", "program": "VASP 6.6.1, with our DFT code for the band gap and the permittivities, and pydefect 0.10.1 for the correction", "known_error": "Twelve levels of V to Ni in five semiconductors, none an oxide or halide, lay 0.2 eV too near the valence band on average and up to 0.75."}, "notes": ["Charges from +2 to −4 were calculated, in a supercell of 64 atoms whose images lie 10.7 Å apart. There, at one mean-value k-point, away from Γ, VASP relaxed 31 defect structures with PBEsol, and then, with r²SCAN, the best at each charge that the defect held. A relaxation stops, often at its first step in the second functional, once it is predicted to gain under 4 meV more in the first or 8 meV in the second, and that gain is counted. One that runs out of steps may have up to 50 meV left. The size correction (after Kumagai and Oba) uses a static permittivity of 9 to 176 by axis.", "Where Ni has a partly filled d or f shell, its levels are less sure, since its structures and spins are r²SCAN's, and a hybrid too can misplace such a shell.", "Only the nearest neighbours are listed, so longer bonds may be left out.", "In such a compound of Mo and W, HSE06's gap may be too wide as well as too narrow, and the levels' depths err with it.", "The remaining notes are on the crystal's structure and ground state.", "The gap in r²SCAN is typically 20 to 30% too narrow, by our tests."], "caution": "Some of these results are doubtful; see the notes after them.", "values": {"host_band_gap_eV": 2.73, "stable_charges": null, "transition_levels": [{"charges": "+1/-1", "above_valence_band_eV": null, "below_conduction_band_eV": null}, {"charges": "-1/-4", "above_valence_band_eV": 1.66, "below_conduction_band_eV": 1.07}]}, "structure": {"cell": {"a": 7.364, "b": 5.512, "c": 5.559}, "sites": [["W", "2a", 0, 0, 0], ["Mo", "2b", 0.5, 0, 0.1482], ["O", "4c", 0.2509, 0, 0.0693], ["O", "4d", 0, 0.2455, 0.7965], ["O", "4e", 0.5, 0.2443, 0.3425]], "relaxed_in": "r²SCAN", "starting_structure": "a calculated one from the Materials Project"}, "ground_state": {"method": "r²SCAN", "program": "our DFT code", "energy_above_hull_meV_per_atom": 7, "magnetic_order": "none"}, "notes_on_the_results": {"notes": ["VASP then ran HSE06 on six of the defect's structures and on the perfect cell, with the atoms held. Those are the states that were stable in r²SCAN or might become so, and the hybrid hasn't tested any other charge. The valence-band top is the perfect cell's highest level, moved by r²SCAN's step from its k-point to the true top, and the gap of 2.7 eV is HSE06's by our DFT code. These values leave out spin–orbit coupling, which narrows the ground state's gap by 0.07 eV.", "The study in r²SCAN has these doubts. The closed shell at a charge of 0 came out unstable beside a stable open one, from whose structure it wasn't started. So a lower form or spin of it may have been missed, and its energy and levels aren't settled. That charge may be the lowest in mid-gap, so the energy there isn't settled. The hybrid ran only on its structures, so a level beside a charge of 0 isn't settled here either.", "As the Fermi level rises through the gap, the defect's charge seems to go from +1 to −1, then −4. (+1/−1) isn't settled, and came out 1.10 eV above the valence-band top and 1.63 eV below the conduction-band bottom. It takes more than one electron at once (negative U), and there the charge 0 lies 0.32 eV higher. (−1/−4) lies 1.66 eV above the valence-band top and 1.07 eV below the conduction-band bottom. It takes more than one electron at once (negative U), and there the charge −2 lies 0.93 eV higher and −3 lies 0.72 eV higher.", "Counting from the valence-band top, the study from r²SCAN's energies, in the same gap, has (+1/−1) at 1.38 eV; (−1/−4) at 1.69 eV. Not all of that study's levels are settled.", "At a charge of −4, with two unpaired electrons and 86% of the atoms' spin on one Ni, it has 6 O at 1.91 to 2.19 Å, where W had 6 O at 1.76 to 2.16 Å. At a charge of −1, with one unpaired electron and 68% of the atoms' spin on one Ni, it has 6 O at 1.84 to 1.97 Å, where W had 4 O at 1.76 to 1.89 Å, and lies 0.4 Å off the site. At a charge of +1, with one unpaired electron and 87% of the atoms' spin on two O and one Ni, it has 6 O at 1.78 to 1.91 Å, where W had 4 O at 1.76 to 1.89 Å, and lies 0.6 Å off the site, and 2 O atoms have moved 0.7 Å off their sites.", "At a charge of +1, HSE06 leaves a force of 2.3 eV/Å, net of any in the perfect cell, on an atom, so that state might gain up to some tenths of an eV by relaxing.", "Another form of this crystal is 4 meV per atom lower, so this one may be unstable to a distortion that this supercell can't hold."]}, "run_times": {"this_property": ["Our DFT code, r²SCAN single point (8 atoms, 72 k-points): 5 s on 4 vCPUs (AMD EPYC).", "Our DFT code, HSE06 single point with band energies (8 atoms, 72 k-points, bands at 2 k-points): 24 s on 16 vCPUs (AMD EPYC).", "Our DFT code, r²SCAN single point with band energies (8 atoms, 200 k-points, bands at 4 k-points): 11 s on 4 vCPUs (AMD EPYC).", "Our DFT code, r²SCAN DFPT Γ-point phonons, permittivity and Born charges with their ground state (8 atoms, 128 k-points, further k-points of its own for the field's response): 18 s on 16 vCPUs (AMD EPYC).", "Our DFT code, r²SCAN DFPT Γ-point phonons with their ground state (8 atoms, 512 k-points): 22 s on 16 vCPUs (AMD EPYC).", "pydefect, finite-size charge corrections, 42 runs: 2 to 6 s each on 4 vCPUs, summing to 2.2 min.", "Its runs, timed or not, include those on the perfect crystal, and the semilocal search for the defect's structures."]}}